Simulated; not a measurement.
{"material": "amorphous SiO₂/largely crystalline HfO₂ with an oxide layer of 75% Sn and 25% Sr", "family": "dipole layers between amorphous silica and largely crystalline hafnia", "design": {"dopant": "Sr", "codopant": "Sn", "share": 75}, "added_cations_1e14_per_cm2": {"Sn": 5.44, "Sr": 1.81}, "method": "Learned potentials made this structure. NEP89 quenched the two films, and PET-MAD relaxed them, and then, with every mass set to 25 u, melted the middle of the stack at 5000 K, held it at 3200 K for 4.5 ps, cooled it to 1400 K in 9 ps and then to 100 K, and relaxed it. r²SCAN at 500 eV (PAW, Γ point, dipole correction) then relaxed it for up to 12 steps, towards 0.12 eV/Å. Atoms tagged 0 stayed where the potentials put them, and those tagged 2 moved as one body. The undoped stacks' and crystalline oxides' values were calculated beforehand in the DFT code, with the same PAW files. A threshold shift is the vacuum step of a blank, which is the same stack with a layer of HfO₂, less this stack's.", "check_against_measurements": "This method missed its check: for six elements, differences between mean shifts were 0.32 V off, where 0.25 was allowed and predicting no change gives 0.44. That supports a large change's direction, and not its size. The other quantities are unchecked. No measured shift was compared for Sn. Measured with Sr alone, in other stacks: the most negative of five caps of unknown dose (Kirsch et al., Applied Physics Letters, 2008), whose shifts were 0.25 to 0.6 V in size (Sivasubramani et al., VLSI Symposium 2007).", "limits": "There is no silicon channel, gate metal or fixed charge, and the layer was put at the interface by hand. The potentials have no explicit long-range electrostatics. PET-MAD's energies favour large dipoles more than r²SCAN's do, so it probably exaggerates differences between layers. The slab's free faces can set its gap. The melt's height is fixed by an assumed volume for each oxide, which the added thickness mostly repeats.", "note": "This is one small glass. Its step scatters from glass to glass by 0.6 to 1.2 V, depending on the layer, so only the mean of many is a prediction. A state's shares are as the DFT code divides it among the atoms, and another division would give other shares.", "zero_of_the_shifts": "The blank only adds HfO₂ to HfO₂, which should shift nothing, yet its vacuum step lies 0.26 ± 0.05 V from that of the stack with no layer, for an unknown cause. So the zero of these shifts is unsure by about that much, and those from the blank were mostly more negative than the measured ones.", "threshold_shift_of_all_cells_V": {"mean": -0.288, "standard_error": 0.073, "cells": 123, "mean_from_the_stack_with_no_layer": -0.022}, "r2SCAN": {"vacuum_step_hafnia_less_silica_eV": -1.52, "slab_gap_eV": 3.128, "highest_filled_state_shares": {"O": 0.95, "Si": 0.01, "Hf": 0.02, "Sn": 0.01, "Sr": 0.01}, "lowest_empty_state_shares": {"O": 0.6, "Si": 0.01, "Hf": 0.07, "Sn": 0.31, "Sr": 0.01}, "threshold_shift_V": 0.253, "largest_force_left_eV_per_angstrom": 0.116, "dopants": {"Sn": {"effective_coordination_number": 5.25, "oxygen_bond_angstrom": 2.062, "share_of_its_oxygens_on_Si": 0.3, "share_of_its_oxygens_on_Hf": 0.61}, "Sr": {"effective_coordination_number": 7.01, "oxygen_bond_angstrom": 2.584, "share_of_its_oxygens_on_Si": 0.23, "share_of_its_oxygens_on_Hf": 0.77}}, "Si_O_Si_bridges": 44, "oxygens_on_one_Si": 8, "O_O_bonds": 0}, "structure_from_the_learned_potentials": {"cell_angstrom": [10.5, 10.5, 29.0], "elements": "O O Si O O O O O O Si Si O Si Si Si O O O Si O O O Si O O O Si Si O O Si O O O Si O Si O O Si O O O O O Si O Si O Si Si O O Si Si Si O O O O O Si O O O O Si Si O O O O Hf O O Hf Hf O O Hf O O O Hf O O O O O O O O O Hf O O O Hf Hf O O Hf O Hf O O Hf O Hf O Hf O O O Hf O Hf Hf O O O O O Hf Hf O Hf Hf Hf Hf O O O O O O Hf O O O O Hf O O O O O O O O Sn Sn Sn O O O O Sr O Sn Sr O O Sn Sn O", "tags": "0111101110000010111110111110000101101110001000100110001101101110110101012112212111112221121122221122211112222121211112222211211211111122112222221111111111111111111111", "positions_angstrom": [[4.499, 5.243, 7.925], [1.913, 2.769, 9.761], [6.317, 4.644, 11.246], [6.52, 6.665, 14.18], [2.763, 8.552, 11.789], [5.368, 9.921, 7.755], [6.784, 3.304, 10.485], [8.671, 7.919, 10.058], [9.621, 4.25, 11.257], [0.792, 3.009, 8.576], [7.914, 2.068, 6.301], [8.447, 5.785, 8.435], [2.76, 0.124, 5.561], [0.438, 2.083, 5.791], [7.714, 6.662, 9.613], [2.792, 8.955, 5.148], [0.714, 4.966, 13.329], [6.198, 6.991, 9.064], [9.862, 5.303, 12.444], [7.448, 5.792, 10.963], [0.525, 9.171, 10.734], [0.823, 3.657, 5.406], [3.55, 7.183, 11.46], [6.189, 0.891, 9.745], [8.944, 9.041, 12.504], [8.417, 1.611, 11.215], [1.879, 2.216, 11.324], [3.788, 9.513, 7.948], [1.086, 4.467, 7.857], [6.609, 2.054, 5.296], [2.963, 7.455, 5.978], [3.604, 6.988, 9.846], [4.731, 3.863, 5.671], [5.916, 1.36, 12.182], [4.822, 6.1, 9.257], [4.02, 1.155, 5.142], [2.336, 4.747, 13.139], [10.167, 6.817, 11.896], [5.116, 7.359, 11.926], [8.201, 5.135, 6.978], [9.337, 1.757, 5.548], [6.716, 5.608, 6.409], [0.326, 2.056, 11.745], [8.079, 3.522, 7.005], [2.84, 0.066, 7.18], [6.01, 0.874, 8.171], [4.983, 5.02, 10.441], [5.057, 2.26, 5.829], [9.622, 5.495, 6.207], [9.605, 2.67, 10.893], [6.822, 1.764, 10.945], [3.342, 8.028, 7.455], [1.396, 0.926, 5.101], [5.08, 5.308, 6.396], [2.15, 9.662, 10.775], [5.513, 7.706, 13.446], [7.493, 1.018, 7.492], [2.388, 0.67, 11.37], [6.034, 4.38, 12.792], [1.676, 6.366, 5.995], [2.562, 3.299, 12.367], [8.045, 9.239, 13.845], [9.862, 2.756, 9.298], [4.261, 6.503, 5.598], [3.104, 9.64, 9.449], [3.862, 4.945, 18.2], [0.707, 5.04, 6.345], [9.737, 8.269, 11.275], [0.707, 1.94, 7.373], [2.851, 5.043, 14.666], [5.08, 1.998, 7.442], [6.388, 9.112, 13.474], [9.149, 4.801, 22.36], [5.554, 10.268, 20.159], [9.19, 10.308, 20.236], [3.898, 2.214, 23.466], [7.398, 2.215, 23.468], [8.396, 5.474, 15.992], [5.647, 6.163, 23.841], [1.992, 8.812, 17.845], [2.282, 2.396, 19.854], [7.639, 7.853, 17.99], [9.221, 7.65, 19.927], [9.232, 9.193, 18.52], [0.394, 8.937, 22.084], [9.15, 3.359, 23.89], [3.897, 8.936, 22.081], [4.122, 2.262, 17.953], [5.513, 7.558, 19.572], [3.902, 6.215, 21.882], [8.688, 5.088, 13.483], [0.562, 10.255, 18.435], [7.392, 8.935, 22.083], [9.142, 10.049, 22.368], [7.396, 6.217, 21.882], [9.143, 0.915, 23.84], [2.116, 5.109, 20.23], [0.408, 6.371, 19.632], [5.645, 10.053, 22.37], [7.402, 3.686, 22.074], [2.147, 3.356, 23.884], [0.418, 1.215, 19.858], [7.915, 0.316, 14.286], [5.639, 3.798, 18.515], [9.203, 5.195, 20.134], [0.398, 6.217, 21.881], [5.65, 4.803, 22.359], [5.646, 0.918, 23.847], [0.394, 7.46, 23.47], [7.392, 10.314, 18.382], [3.896, 7.461, 23.47], [7.142, 2.418, 17.879], [9.142, 8.605, 23.895], [5.55, 5.034, 20.258], [7.055, 4.551, 14.481], [8.45, 8.278, 15.08], [7.496, 6.475, 19.765], [0.396, 2.213, 23.464], [2.145, 6.161, 23.837], [3.9, 3.685, 22.072], [2.146, 0.914, 23.837], [0.394, 0.966, 21.881], [2.333, 7.59, 19.446], [7.412, 1.304, 19.799], [7.392, 7.46, 23.471], [7.09, 5.196, 18.329], [2.178, 3.589, 18.243], [2.145, 10.048, 22.365], [5.756, 9.112, 18.317], [3.851, 6.258, 19.814], [2.237, 10.394, 20.295], [9.1, 2.281, 19.923], [9.298, 10.461, 16.725], [4.141, 7.733, 14.271], [3.904, 0.966, 21.883], [2.146, 8.604, 23.893], [3.883, 1.022, 19.783], [3.967, 1.128, 14.392], [7.393, 0.966, 21.884], [0.398, 3.686, 22.07], [5.643, 8.608, 23.899], [2.15, 4.8, 22.359], [9.146, 6.163, 23.839], [5.648, 3.361, 23.885], [2.527, 7.321, 16.587], [1.948, 10.336, 16.247], [6.789, 2.581, 14.929], [0.776, 5.109, 18.0], [2.138, 2.484, 16.392], [2.854, 5.92, 12.162], [4.046, 6.378, 15.727], [7.787, 1.268, 16.253], [0.45, 1.22, 16.51], [0.186, 7.783, 17.849], [0.447, 2.387, 18.188], [3.881, 10.054, 18.053], [5.603, 5.121, 15.991], [9.096, 3.917, 17.942], [5.65, 2.391, 19.992], [3.683, 1.035, 16.329], [0.365, 6.212, 15.701], [5.395, 7.78, 16.714], [9.459, 2.418, 15.883], [5.88, 0.91, 14.049], [7.202, 7.02, 16.177], [5.868, 0.354, 16.147]]}, "structure_after_r2SCAN": {"cell_angstrom": [10.5, 10.5, 29.0], "elements": "O O Si O O O O O O Si Si O Si Si Si O O O Si O O O Si O O O Si Si O O Si O O O Si O Si O O Si O O O O O Si O Si O Si Si O O Si Si Si O O O O O Si O O O O Si Si O O O O Hf O O Hf Hf O O Hf O O O Hf O O O O O O O O O Hf O O O Hf Hf O O Hf O Hf O O Hf O Hf O Hf O O O Hf O Hf Hf O O O O O Hf Hf O Hf Hf Hf Hf O O O O O O Hf O O O O Hf O O O O O O O O Sn Sn Sn O O O O Sr O Sn Sr O O Sn Sn O", "tags": "0111101110000010111110111110000101101110001000100110001101101110110101012112212111112221121122221122211112222121211112222211211211111122112222221111111111111111111111", "positions_angstrom": [[4.499, 5.243, 7.925], [1.932, 2.75, 9.742], [6.418, 4.628, 11.232], [6.65, 6.664, 14.168], [2.829, 8.545, 11.803], [5.368, 9.921, 7.755], [6.878, 3.281, 10.483], [8.718, 7.927, 10.05], [9.636, 4.181, 11.33], [0.792, 3.009, 8.576], [7.914, 2.068, 6.301], [8.447, 5.785, 8.435], [2.76, 0.124, 5.561], [0.438, 2.083, 5.791], [7.751, 6.674, 9.609], [2.792, 8.955, 5.148], [0.858, 4.96, 13.286], [6.233, 6.998, 9.069], [9.985, 5.293, 12.43], [7.524, 5.795, 10.955], [0.594, 9.153, 10.719], [0.823, 3.657, 5.406], [3.657, 7.2, 11.47], [6.192, 0.896, 9.748], [9.071, 8.946, 12.522], [8.476, 1.541, 11.203], [1.941, 2.197, 11.301], [3.788, 9.513, 7.948], [1.086, 4.467, 7.857], [6.609, 2.054, 5.296], [2.963, 7.455, 5.978], [3.674, 6.982, 9.862], [4.731, 3.863, 5.671], [6.012, 1.344, 12.206], [4.872, 6.085, 9.257], [4.02, 1.155, 5.142], [2.477, 4.72, 13.108], [10.296, 6.76, 11.779], [5.224, 7.416, 11.922], [8.201, 5.135, 6.978], [9.337, 1.757, 5.548], [6.716, 5.608, 6.409], [0.395, 2.024, 11.747], [8.079, 3.522, 7.005], [2.84, 0.066, 7.18], [6.01, 0.874, 8.171], [5.078, 5.004, 10.436], [5.057, 2.26, 5.829], [9.622, 5.495, 6.207], [9.653, 2.62, 10.911], [6.883, 1.737, 10.938], [3.342, 8.028, 7.455], [1.396, 0.926, 5.101], [5.08, 5.308, 6.396], [2.207, 9.646, 10.782], [5.644, 7.714, 13.448], [7.493, 1.018, 7.492], [2.451, 0.654, 11.365], [6.19, 4.366, 12.79], [1.676, 6.366, 5.995], [2.657, 3.274, 12.326], [8.19, 9.205, 13.858], [9.879, 2.758, 9.317], [4.261, 6.503, 5.598], [3.141, 9.628, 9.453], [4.074, 4.94, 18.193], [0.707, 5.04, 6.345], [9.824, 8.229, 11.241], [0.707, 1.94, 7.373], [3.022, 4.987, 14.628], [5.08, 1.998, 7.442], [6.522, 9.124, 13.502], [9.377, 4.835, 22.354], [5.761, 10.278, 20.139], [9.406, 10.312, 20.229], [4.125, 2.248, 23.46], [7.625, 2.249, 23.462], [8.54, 5.446, 16.015], [5.874, 6.198, 23.835], [2.165, 8.763, 17.768], [2.5, 2.419, 19.836], [7.829, 7.835, 17.978], [9.429, 7.656, 19.921], [9.439, 9.18, 18.512], [0.621, 8.972, 22.078], [9.378, 3.393, 23.884], [4.125, 8.971, 22.076], [4.338, 2.255, 17.939], [5.733, 7.565, 19.572], [4.129, 6.249, 21.876], [8.855, 5.2, 13.533], [0.778, 10.183, 18.459], [7.619, 8.97, 22.077], [9.37, 10.084, 22.362], [7.623, 6.251, 21.876], [9.37, 0.949, 23.834], [2.337, 5.144, 20.23], [0.626, 6.362, 19.611], [5.873, 10.087, 22.365], [7.629, 3.721, 22.068], [2.374, 3.39, 23.878], [0.642, 1.186, 19.838], [8.12, 0.291, 14.27], [5.853, 3.798, 18.51], [9.432, 5.202, 20.119], [0.625, 6.252, 21.875], [5.878, 4.837, 22.353], [5.874, 0.952, 23.841], [0.622, 7.494, 23.465], [7.608, 10.286, 18.384], [4.123, 7.495, 23.464], [7.356, 2.401, 17.856], [9.369, 8.639, 23.889], [5.764, 5.044, 20.248], [7.212, 4.55, 14.469], [8.575, 8.264, 15.112], [7.706, 6.475, 19.756], [0.623, 2.248, 23.458], [2.373, 6.195, 23.831], [4.127, 3.719, 22.066], [2.373, 0.949, 23.832], [0.621, 1.0, 21.875], [2.579, 7.597, 19.368], [7.634, 1.297, 19.786], [7.62, 7.495, 23.466], [7.306, 5.179, 18.332], [2.393, 3.582, 18.217], [2.373, 10.082, 22.36], [5.958, 9.112, 18.303], [4.074, 6.266, 19.808], [2.465, 10.422, 20.295], [9.319, 2.274, 19.894], [9.525, 10.491, 16.729], [4.28, 7.729, 14.282], [4.131, 1.0, 21.877], [2.373, 8.638, 23.887], [4.097, 1.037, 19.784], [4.166, 1.064, 14.424], [7.62, 1.001, 21.878], [0.625, 3.72, 22.064], [5.87, 8.642, 23.894], [2.377, 4.834, 22.353], [9.374, 6.197, 23.833], [5.876, 3.395, 23.879], [2.651, 7.257, 16.514], [2.133, 10.333, 16.23], [6.995, 2.565, 14.889], [0.985, 5.08, 17.994], [2.366, 2.476, 16.365], [3.013, 5.91, 12.169], [4.199, 6.337, 15.701], [8.009, 1.276, 16.221], [0.661, 1.238, 16.446], [0.365, 7.741, 17.819], [0.68, 2.332, 18.154], [4.073, 10.048, 18.017], [5.762, 5.084, 15.97], [9.314, 3.892, 17.957], [5.878, 2.4, 19.991], [3.883, 1.003, 16.348], [0.474, 6.165, 15.655], [5.545, 7.738, 16.73], [9.677, 2.438, 15.836], [6.076, 0.868, 14.063], [7.351, 6.988, 16.187], [6.108, 0.329, 16.147]]}, "run_times": ["melt and quench of 2 cells with the learned potential PET-MAD, 64 runs (166 atoms): 2,169 to 5,450 s each on 4 vCPUs (AMD EPYC, Intel Xeon).", "r²SCAN relaxation, 127 runs (166 atoms): 110 to 1,096 s each on 16 vCPUs (AMD EPYC, Intel Xeon).", "HSE06 single point, 4 runs (166 atoms): 696 to 1,161 s each on 16 vCPUs (Intel Xeon)."]}